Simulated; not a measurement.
{"formula": "Y2Rh12As7", "space_group": "P-3", "property": "orbital make-up of the electronic states", "method": {"name": "r²SCAN, with Löwdin's projections of the states", "program": "our DFT code", "known_error": "In our tests on 61 crystals, our DFT code and VASP agreed within 0.05 eV on a centre and 1 point on a share nine times in ten, but another choice of orbitals often changes a share by 10 to 60% of itself, and typically moves a centre by 0.1 eV, or by 0.3 for an early metal's d and 0.7 for a metal's p."}, "notes": ["Our DFT code projects the states on free atoms' orbitals, made orthogonal by Löwdin's method, and our own script averages over energy, so counts and shares are approximate.", "A shell's centre is the mean energy of the middle 80% of its filled states, over all its element's atoms, and its marks are the means around their 10% and 90% points. Its count includes its share of the bonds, so a formally empty shell has one too.", "Energies are from the Fermi level, and states are counted down to −12 eV, or −17 for Y 4d, As 4s and As 4p. A shell may have gaps between its marks, so its centre is a mean and needn't be a level. Weight in a distant band can pull a mark far out, and the centre too.", "Densities of states are of both spins, and are converged to about 5%, except beside narrow peaks and in dips. Those at the Fermi level are averaged over about 0.1 eV, so beside a steep edge they take in its tail.", "The rest of the states lies in shells that aren't named, such as most elements' outer s, or in no orbital, as between the atoms. Most metals' empty p shells aren't projected on, so their neighbours' counts and shares take in part of that weight.", "The d shell of Y is wide enough to take in part of the neighbours' states, so its weight in the filled states and at the Fermi level can be too high."], "structure": {"cell": {"a": 9.883, "c": 3.905}, "sites": [["Y", "2d", "1/3", "2/3", 0.2526], ["Rh", "6g", 0.066, 0.4478, 0.7507], ["Rh", "6g", 0.114, 0.2638, 0.254], ["As", "1a", 0, 0, 0], ["As", "6g", 0.1183, 0.7128, 0.7492]], "relaxed_in": "r²SCAN", "starting_structure": "a calculated one from the Alexandria database"}, "values": {"filled_shells": {"Y 4d": {"electrons_per_atom": 2.0, "centre_eV": -3.25, "lower_mark_eV": null, "upper_mark_eV": -0.8}, "Rh 4d": {"electrons_per_atom": 8.3, "centre_eV": -2.92, "lower_mark_eV": -5.6, "upper_mark_eV": -1.1}, "As 4s": {"electrons_per_atom": 1.5, "centre_eV": -12.69, "lower_mark_eV": -13.2, "upper_mark_eV": -8.1}, "As 4p": {"electrons_per_atom": 3.4, "centre_eV": -5.2, "lower_mark_eV": -6.8, "upper_mark_eV": -1.8}}, "states_at_the_fermi_level_per_eV_per_atom": 0.67, "mean_states_per_eV_per_atom_in_ranges_from_the_fermi_level": {"−1.5 to 0 eV": 0.6, "−0.3 to 0 eV": 0.68, "0 to 0.3 eV": 0.61, "0 to 1.5 eV": 0.49}, "shares_at_the_fermi_level_percent": {"Rh 4d": 72, "As 4p": 14, "Y 4d": 8, "As 4s": 2, "the rest": 4}, "states_at_the_fermi_level_per_eV_per_atom_of_its_element": {"Y 4d": 0.53, "Rh 4d": 0.85, "As 4s": 0.038, "As 4p": 0.28}}, "ground_state": {"method": "r²SCAN", "program": "our DFT code", "energy_above_hull_meV_per_atom": 4, "magnetic_order": "none"}, "notes_on_the_results": {"notes": ["Part of Y 4d lies far down, among the s bands, which pull its lower mark down to −9.0 eV, so that isn't given as a value.", "Within 1.5 eV of the Fermi level the density of states, per eV and atom and averaged over about 0.1 eV, is highest (1.35) at the lower end of that range. Within 1.5 eV of the Fermi level it is lowest (0.26) at −0.45 eV."]}, "run_times": {"this_property": ["Our DFT code, r²SCAN single point with density of states (21 atoms, 144 k-points, 1,088-point k-mesh for the density of states): 2.1 min on 16 vCPUs (Intel Xeon)."]}}